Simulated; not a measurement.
{"formula": "Fe2O(SO4)2·7H2O", "space_group": "P-1", "property": "magnetocrystalline anisotropy and orbital moments", "method": {"name": "r²SCAN with spin–orbit coupling, in the projected form, by second variation, without the spins' canting", "program": "dft", "known_error": "On insulators with first-row d³ or high-spin d⁵ ions in our tests, it missed the measured anisotropy by up to 0.35 meV per magnetic atom. On eight of those in the DFT code, second variation missed by up to 0.13 meV, which was half of that crystal's measured value, and gave the wrong sign for one with a tiny anisotropy. r²SCAN has no unique form for spins that can tilt. On 60 random magnets with small cells, in the DFT code but with older PAW data and coarser k-meshes, the spin–orbit part in its multicollinear form, which we trust less, differed from the projected form's by a median of 21%, and had the other sign for 6."}, "notes": ["In the calculated order, spins are parallel out to 2.87 Å, and opposed in all of the Fe1–Fe2 pairs at 3.45 Å and in none of the Fe1–Fe1 pairs at 4.94 Å. An element's sites are numbered as they come in the structure. The real crystal's pattern can be another.", "The anisotropy is for 0 K, and includes the dipolar energy. We haven't tested the orbital moments against measurements.", "The remaining notes are on the crystal's structure and ground state.", "In our tests on oxides, the gap in r²SCAN with a U missed measured ones by 0.5 eV on average, and was about as often too wide as too narrow.", "r²SCAN+U+rVV10 can choose the wrong magnetic order, or give one to a crystal that really has none."], "values": {"anisotropy_constant_MJ_per_m3": 0.035, "anisotropy_energy_meV_per_magnetic_atom": 0.035, "easy_axis": "[0.63 1 0.12]", "hard_axis": "[0.94 −0.29 1]", "direction_is_clear_of_the_known_error": false, "orbital_moments_μB": {"spins along [0.63 1 0.12]": {"Fe1": 0.016, "Fe2": 0.016}, "spins along [1 −0.38 −0.37]": {"Fe1": 0.015, "Fe2": 0.015}}}, "structure": {"cell": {"a": 6.587, "b": 8.68, "c": 11.479, "alpha": 98.79, "beta": 95.7, "gamma": 90.14}, "sites": [["Fe", "2i", 0.1454, 0.4086, 0.4352], ["Fe", "2i", 0.2278, 0.4302, 0.7395], ["H", "2i", 0.0294, 0.8094, 0.467], ["H", "2i", 0.0558, 0.86, 0.6054], ["H", "2i", 0.0659, 0.7534, 0.2169], ["H", "2i", 0.1113, 0.1336, 0.7354], ["H", "2i", 0.1684, 0.9055, 0.7967], ["H", "2i", 0.1947, 0.7937, 0.0529], ["H", "2i", 0.3114, 0.8761, 0.174], ["H", "2i", 0.3436, 0.9521, 0.7236], ["H", "2i", 0.311, 0.1209, 0.2807], ["H", "2i", 0.34, 0.3765, 0.9594], ["H", "2i", 0.3807, 0.9903, 0.3548], ["H", "2i", 0.4523, 0.6506, 0.6811], ["H", "2i", 0.5301, 0.3331, 0.8838], ["H", "2i", 0.4709, 0.361, 0.1847], ["S", "2i", 0.0752, 0.3153, 0.1448], ["S", "2i", 0.4399, 0.715, 0.4326], ["O", "2i", 0.0383, 0.1935, 0.4618], ["O", "2i", 0.0299, 0.5323, 0.8473], ["O", "2i", 0.0468, 0.2368, 0.7312], ["O", "2i", 0.0633, 0.812, 0.912], ["O", "2i", 0.1166, 0.4937, 0.597], ["O", "2i", 0.1438, 0.2864, 0.2687], ["O", "2i", 0.1948, 0.9547, 0.7284], ["O", "2i", 0.2589, 0.3242, 0.0838], ["O", "2i", 0.2598, 0.7747, 0.1298], ["O", "2i", 0.2865, 0.5907, 0.3828], ["O", "2i", 0.3428, 0.8636, 0.4622], ["O", "2i", 0.4037, 0.395, 0.8891], ["O", "2i", 0.3963, 0.0293, 0.2803], ["O", "2i", 0.4091, 0.6281, 0.7558], ["O", "2i", 0.4164, 0.2738, 0.6579], ["O", "2i", 0.4428, 0.3306, 0.4597]], "relaxed_in": "r²SCAN+U+rVV10 (U = 2.5 eV on Fe)", "starting_structure": "a measured one from the Crystallography Open Database"}, "ground_state": {"method": "r²SCAN+U+rVV10", "program": "dft", "energy_above_hull_meV_per_atom": 0, "magnetic_order": "ferrimagnetic", "kind_of_order_is_decided_in_this_method": false}, "notes_on_the_results": {"notes": ["Spin–orbit coupling is added to the collinear state by second variation. In r²SCAN the spin moments within atomic spheres are Fe1 3.84, Fe2 −3.84, O1 0.04, O2 −0.07, O3 −0.04, O5 0.14, O6 0.05, O10 0.06, O12 −0.03, O14 −0.04, O15 −0.06, O16 0.05 μB. This calculation leaves out the U, so its moments and gap differ from the ground state's. Without spin–orbit coupling, and on a rough k-mesh, the gap is about 1.9 eV.", "The easiest direction comes out as [0.63 1 0.12]. Spins along [1 −0.38 −0.37] cost 0.0352 meV per magnetic atom more, and along [0.94 −0.29 1], the hardest, 0.1331. The barrier between the first two is K = 0.0350 MJ/m³. K is less than semilocal functionals usually miss by in an insulator, so which direction is easier isn't settled.", "In meV per magnetic atom, the energy along [1 −0.38 −0.37] less that along [0.63 1 0.12] is made of +0.052 from spin–orbit coupling in second variation and −0.017 from the dipolar fields between the atoms (without a sample's shape). Half the change in each element's spin–orbit energy is Fe +0.045, H +0.000, S −0.001, O +0.007. That splits what two elements cause together equally between them, and would add up to the first part if second order were exact.", "Orbital moments are means over a site's atoms, projected on orthogonalised (Löwdin) atomic orbitals, in second variation, and positive where parallel to the atom's spin.", "The dipolar part is summed over the spin density of the run without spin–orbit coupling. It leaves out each atom's field on itself, taking an atom to be all the points that lie nearest to it. With touching spheres as the atoms, it would be −0.013 meV per magnetic atom, in place of −0.017.", "In its projected form, r²SCAN sees the spin density only along the direction that is being tested, so a tilt of the spins away from that direction has no exchange field. Symmetry lets the spins cant when they lie along some of these directions. The projected form leaves out the energy of that canting, which can exceed the whole anisotropy, and reverse its sign. Second variation in the multicollinear form, which includes canting but can also give an ion a false anisotropy, above all one of spin ½, would make the whole energy along [1 −0.38 −0.37] less that along [0.63 1 0.12] +0.0329 meV per magnetic atom, in place of +0.0352.", "The finest k-mesh has 144 points, with a smearing of 0.05 eV. The directions are compared by their free energies at that smearing. The PAW data and the cutoff, of 594 eV, are the defaults of the DFT code.", "The remaining notes are on the crystal's structure and ground state.", "Its volume ends 5% smaller than in the measured structure from which it began. The calculation leaves out thermal and zero-point expansion.", "Its opposed Fe moments are equal, as in an antiferromagnet, and it counts as ferrimagnetic only because no symmetry relates their sites."]}, "run_times": {"this_property": ["r²SCAN single point (68 atoms, 18 k-points, spin-polarised): 35 s on 8 vCPUs (Intel Xeon).", "NumPy and SciPy, dipolar sum over the spin density: 76 s on 8 vCPUs (Intel Xeon).", "r²SCAN single point with force-theorem magnetic anisotropy, continued from the converged state, 3 runs (68 atoms, 18 k-points, spin-polarised): from 1.9 min to 8.5 min (144-point k-mesh for the non-self-consistent bands) on 8 vCPUs (Intel Xeon), summing to 17 min.", "Together these used 2.5 vCPU-hours."]}}